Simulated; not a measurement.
{"formula": "Ba3SrMg2Te2O12", "space_group": "R3m", "property": "orbital make-up of the electronic states", "method": {"name": "r²SCAN, with Löwdin's projections of the states", "program": "our DFT code", "known_error": "In our tests on 61 crystals, our DFT code and VASP agreed within 0.05 eV on a centre and 1 point on a share nine times in ten, but another choice of orbitals often changes a share by 10 to 60% of itself, and typically moves a centre by 0.1 eV, or by 0.3 for an early metal's d and 0.7 for a metal's p."}, "notes": ["Our DFT code projects the states on free atoms' orbitals, made orthogonal by Löwdin's method, and our own script averages over energy, so counts and shares are approximate.", "A shell's centre is the mean energy of the middle 80% of its filled states, over all its element's atoms, and its marks are the means around their 10% and 90% points. Its count includes its share of the bonds, so a formally empty shell has one too.", "What a shell has below the lowest energy that is counted, as in the 2s bands of N, O and F, is left out, so its count can be short.", "Energies are from the valence-band top, and states are counted down to −12 eV, or −17 for Ba 5p and Te 5s. A shell may have gaps between its marks, so its centre is a mean and needn't be a level. Weight in a distant band can pull a mark far out, and the centre too.", "The shares of the highest filled and the lowest empty state are means over any states that are degenerate with them. Those within 0.3 eV can differ, since a flatter band nearby can outweigh that state.", "The rest of the states lies in shells that aren't named, such as most elements' outer s, or in no orbital, as between the atoms. At the lowest empty state it is so large that the named shells are a poor description. Most metals' empty p shells aren't projected on, so their neighbours' counts and shares take in part of that weight.", "The empty d shells of Ba and Sr are projected on for the shares, and not for the counts.", "The d shells of Ba and Sr are wide enough to take in part of the neighbours' states, so their weight in the filled states can be too high.", "These states are calculated without spin–orbit coupling, which would split Ba 5p and Te 5p.", "The remaining notes are on the crystal's structure and ground state.", "The gap in r²SCAN is typically 20 to 30% too narrow, by our tests."], "values": {"filled_shells": {"Ba 5p": {"electrons_per_atom": 5.9, "centre_eV": -10.12, "lower_mark_eV": -10.4, "upper_mark_eV": -8.5}, "Te 5s": {"electrons_per_atom": 0.7, "centre_eV": -9.13, "lower_mark_eV": -10.0, "upper_mark_eV": -8.8}, "Te 5p": {"electrons_per_atom": 1.2, "centre_eV": -5.14, "lower_mark_eV": -5.8, "upper_mark_eV": -4.2}, "O 2p": {"electrons_per_atom": 5.3, "centre_eV": -1.99, "lower_mark_eV": -5.5, "upper_mark_eV": -0.5}}, "shares_within_0.3_eV_of_the_valence_band_top_percent": {"O 2p": 97, "Ba 5d": 1, "the rest": 1}, "shares_within_0.3_eV_of_the_conduction_band_bottom_percent": {"O 2p": 31, "Te 5s": 30, "the rest": 39}, "shares_of_the_highest_filled_state_percent": {"O 2p": 99, "the rest": 1}, "shares_of_the_lowest_empty_state_percent": {"Te 5s": 29, "O 2p": 28, "the rest": 43}}, "structure": {"cell": {"a": 5.719, "c": 27.992}, "sites": [["Ba", "3a", 0, 0, 0], ["Ba", "3a", 0, 0, 0.2495], ["Ba", "3a", 0, 0, 0.4992], ["Sr", "3a", 0, 0, 0.7498], ["Mg", "3a", 0, 0, 0.1242], ["Mg", "3a", 0, 0, 0.6251], ["Te", "3a", 0, 0, 0.3753], ["Te", "3a", 0, 0, 0.8739], ["O", "9b", 0.1579, 0.8421, 0.8335], ["O", "9b", 0.1608, 0.8392, 0.336], ["O", "9b", 0.1739, 0.8261, 0.0815], ["O", "9b", 0.1741, 0.8259, 0.5807]], "relaxed_in": "r²SCAN", "starting_structure": "a calculated one from the Materials Project"}, "ground_state": {"method": "r²SCAN", "program": "our DFT code", "energy_above_hull_meV_per_atom": 5, "magnetic_order": "none"}, "notes_on_the_results": {"notes": ["The highest energy at which Ba 5p holds most of the states is −9.82 eV, with no empty range between that and the next filled states."]}, "run_times": {"this_property": ["Our DFT code, r²SCAN single point with density of states, 2 runs (20 atoms, 5×5×5 k-mesh, 12×12×12 k-mesh for the density of states): 62 to 75 s each on 16 vCPUs (AMD EPYC).", "Of these, the runs added for the analysis of the shells (methods run: r²SCAN) used 20 vCPU-minutes.", "Of these, the runs added for the analysis of the band edges (methods run: r²SCAN) used 17 vCPU-minutes.", "A calculation may also rest on runs that weren't added for it."]}}